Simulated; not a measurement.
{"material": "monolayer MoS₂ on NiAl(110)", "family": "contacts to monolayer semiconductors", "design": {"channel": "MoS2", "contact": "NiAl", "face": null}, "system": "monolayer MoS₂ on NiAl(110)", "channel": "MoS₂", "contact": "NiAl", "contact_structure": "B2", "contact_face": "(110)", "method": "One unstrained sheet on a slab of the contact, relaxed in r²SCAN+rVV10 by our DFT code, with 0.1 eV of Gaussian smearing, from a structure that the learned potential PET-MAD had chosen and relaxed. The free sheet's HSE06 band edges, with spin–orbit shifts from r²SCAN in VASP, are placed by the electrostatic potential at the sheet's innermost atoms. The values are the cells' weighted mean.", "check_against_measurements": {"summary": "Against published spectra of 18 monolayers on clean conductors (such as those of Bruix et al.), hole barriers were 0.20 eV off (root mean square, and 0.64 at worst), and the change from one channel to another 0.13 eV off, while three monolayer transistors' electron barriers (Xing et al. and Liu et al.) were 0.16 to 0.63 eV under the calculated ones. The change from one contact to another is much less sure: in those spectra it was 0.23 eV off, no better than predicting no change (0.20), and in devices, mostly of thicker flakes that were calculated as one sheet, it was 0.34 eV off against 0.42, a gain that rests on one laboratory's series, with only 5 of 14 large calculated changes measured at half their size or more. One more measured contact gave no result, as its relaxation didn't settle. A later comparison, with one spectrum each of MoSSe, WSSe, PtTe₂, phosphorene, arsenene and PbI₂ (such as that of Sakano et al.), was worse: their hole barriers were 0.38 eV off (0.73 for phosphorene), and a change of channel 0.41 eV, against 0.73 for predicting none. Beyond those, only the dichalcogenides of Mo and W, PtSe₂, InSe and GaSe were compared. The other properties, the metallic compounds and most of the other contacts weren't.", "properties": {"electron barrier": {"bar": "missed, with an error of 0.23 eV in a change of contact in spectra, against 0.20 for predicting no change, though it met the bar in devices and, over all the spectra, for a change of channel", "least_change_taken_as_resolved": "0.45 eV"}, "hole barrier": {"bar": "missed, with an error of 0.23 eV in a change of contact in spectra, against 0.20 for predicting no change, though it met the bar in devices and, over all the spectra, for a change of channel", "least_change_taken_as_resolved": "0.45 eV"}}, "failed": {"a barrier's change between two contacts, against spectra": "an error in a change of 0.23 eV, against a bar of 0.40 and 0.20 for predicting no change, though it beat that against devices"}}, "limits": "This is an ideal, clean and static contact to an undoped sheet, unlike a metal that is evaporated straight onto one. The free sheet's edges are moved rigidly, which leaves out the contact's screening of the gap and the mixing of their states. Barriers read from transistors can be far lower. Only pure Fe, Co and Ni have spin, and no charge density wave is looked for, though a contact's free top layer can relax into one. The sheet can shift one thin slab's work function by up to about 0.3 eV.", "caution": "Some of these results are doubtful; see the notes after them.", "definitions": "The electron barrier is the sheet's conduction edge less the Fermi level, and the hole barrier the Fermi level less its valence edge. The spacing is between the two facing planes of atoms. The work of separation parts the two without letting either relax.", "free_sheet": {"structure": "2H", "lattice_A": [3.172, 3.172], "ionisation_energy_eV": 6.305, "electron_affinity_eV": 4.228}, "values": {"electron_barrier_eV": 0.622, "hole_barrier_eV": 1.456, "work_function_of_slab_underside_eV": 4.822, "vacuum_level_change_on_adding_sheet_eV": 0.029, "rigid_work_of_separation_J_per_m2": 0.75, "spacing_between_outer_planes_A": 2.371}, "cells": [{"contact_thickness": "5 planes", "contact_strains": [-0.0186, -0.0384], "area_A2": 43.58, "weight": 0.5, "values": {"electron_barrier_eV": 0.615, "hole_barrier_eV": 1.463, "work_function_of_slab_underside_eV": 4.813, "vacuum_level_change_on_adding_sheet_eV": 0.033, "rigid_work_of_separation_J_per_m2": 0.729, "spacing_between_outer_planes_A": 2.381}, "largest_force_eV_per_A": 0.029, "structure_from_learned_potential": {"cell_A": [[0.0, 5.495, 0.0], [-7.931, -2.747, 0.0], [0.0, 0.0, 28.017]], "symbols": ["Mo", "S", "S", "Mo", "S", "S", "Mo", "S", "S", "Mo", "S", "S", "Mo", "S", "S", "Al", "Al", "Al", "Al", "Ni", "Ni", "Ni", "Ni", "Al", "Al", "Al", "Al", "Ni", "Ni", "Ni", "Ni", "Al", "Al", "Al", "Al", "Ni", "Ni", "Ni", "Ni", "Al", "Al", "Al", "Al", "Ni", "Ni", "Ni", "Ni", "Al", "Al", "Al", "Al", "Ni", "Ni", "Ni", "Ni"], "positions_A": [[-9.512, 2.388, 19.446], [-9.495, 4.208, 21.002], [-9.547, 4.187, 17.804], [-6.326, 2.388, 19.445], [-6.343, 4.208, 21.0], [-6.292, 4.188, 17.804], [-7.92, 5.088, 19.404], [-7.919, 6.931, 20.993], [-7.918, 6.97, 17.917], [-3.161, 2.359, 19.444], [-3.159, 4.198, 21.017], [-3.134, 4.193, 17.905], [-4.746, 5.106, 19.442], [-4.75, 6.945, 21.016], [-4.769, 6.942, 17.905], [0.003, -0.028, 15.334], [-3.958, 0.001, 15.314], [0.002, 2.771, 15.306], [-3.968, 2.746, 15.314], [-1.93, 1.379, 15.513], [-5.912, 1.366, 15.282], [-2.016, 4.113, 15.286], [-5.992, -1.368, 15.515], [-5.948, 2.747, 13.327], [-1.983, 0.0, 13.327], [-5.948, 0.0, 13.327], [-1.983, 2.747, 13.327], [0.0, 1.374, 13.239], [-3.965, 1.374, 13.239], [0.0, 4.121, 13.239], [-3.965, -1.374, 13.239], [-3.965, 2.747, 11.212], [0.0, 0.0, 11.212], [-3.965, 0.0, 11.212], [0.0, 2.747, 11.212], [-5.948, -1.374, 11.231], [-1.983, 1.374, 11.231], [-5.948, 1.374, 11.231], [-1.983, 4.121, 11.231], [-1.983, 2.747, 9.154], [-5.948, 2.747, 9.154], [-1.983, 0.0, 9.154], [-5.948, 0.0, 9.154], [-3.965, -1.374, 9.186], [0.0, 1.374, 9.186], [-3.965, 1.374, 9.186], [0.0, 4.121, 9.186], [-7.931, 0.0, 7.0], [-3.965, 2.747, 7.0], [-7.931, 2.747, 7.0], [-3.965, 0.0, 7.0], [-1.983, 4.121, 7.182], [-5.948, -1.374, 7.182], [-1.983, 1.374, 7.182], [-5.948, 1.374, 7.182]]}, "structure_after_dft": {"cell_A": [[0.0, 5.495, 0.0], [-7.931, -2.747, 0.0], [0.0, 0.0, 28.017]], "symbols": ["Mo", "S", "S", "Mo", "S", "S", "Mo", "S", "S", "Mo", "S", "S", "Mo", "S", "S", "Al", "Al", "Al", "Al", "Ni", "Ni", "Ni", "Ni", "Al", "Al", "Al", "Al", "Ni", "Ni", "Ni", "Ni", "Al", "Al", "Al", "Al", "Ni", "Ni", "Ni", "Ni", "Al", "Al", "Al", "Al", "Ni", "Ni", "Ni", "Ni", "Al", "Al", "Al", "Al", "Ni", "Ni", "Ni", "Ni"], "positions_A": [[-9.505, 2.484, 19.369], [-9.495, 4.319, 20.901], [-9.547, 4.28, 17.738], [-6.317, 2.484, 19.368], [-6.328, 4.32, 20.899], [-6.279, 4.28, 17.737], [-7.912, 5.201, 19.316], [-7.911, 7.031, 20.901], [-7.91, 7.093, 17.797], [-3.159, 2.468, 19.35], [-3.155, 4.298, 20.914], [-3.099, 4.304, 17.769], [-4.731, 5.214, 19.346], [-4.738, 7.044, 20.914], [-4.786, 7.054, 17.774], [-0.0, -0.041, 15.368], [-3.955, -0.001, 15.331], [-0.001, 2.775, 15.313], [-3.979, 2.742, 15.331], [-1.926, 1.392, 15.523], [-5.905, 1.36, 15.324], [-2.036, 4.108, 15.34], [-6.001, -1.355, 15.525], [-5.948, 2.747, 13.356], [-1.983, 0.0, 13.356], [-5.948, 0.0, 13.356], [-1.983, 2.747, 13.356], [0.0, 1.374, 13.283], [-3.965, 1.374, 13.283], [0.0, 4.121, 13.283], [-3.965, -1.374, 13.283], [-3.965, 2.747, 11.256], [0.0, 0.0, 11.256], [-3.965, 0.0, 11.256], [0.0, 2.747, 11.256], [-5.948, -1.374, 11.272], [-1.983, 1.374, 11.272], [-5.948, 1.374, 11.272], [-1.983, 4.121, 11.272], [-1.983, 2.747, 9.215], [-5.948, 2.747, 9.215], [-1.983, 0.0, 9.215], [-5.948, 0.0, 9.215], [-3.965, -1.374, 9.208], [0.0, 1.374, 9.208], [-3.965, 1.374, 9.208], [0.0, 4.121, 9.208], [-7.931, 0.0, 7.018], [-3.965, 2.747, 7.018], [-7.931, 2.747, 7.018], [-3.965, 0.0, 7.018], [-1.983, 4.121, 7.262], [-5.948, -1.374, 7.262], [-1.983, 1.374, 7.262], [-5.948, 1.374, 7.262]]}}, {"contact_thickness": "6 planes", "contact_strains": [-0.0186, -0.0384], "area_A2": 43.58, "weight": 0.5, "values": {"electron_barrier_eV": 0.629, "hole_barrier_eV": 1.449, "work_function_of_slab_underside_eV": 4.832, "vacuum_level_change_on_adding_sheet_eV": 0.025, "rigid_work_of_separation_J_per_m2": 0.771, "spacing_between_outer_planes_A": 2.361}, "largest_force_eV_per_A": 0.039, "structure_from_learned_potential": {"cell_A": [[0.0, 5.495, 0.0], [-7.931, -2.747, 0.0], [0.0, 0.0, 30.048]], "symbols": ["Mo", "S", "S", "Mo", "S", "S", "Mo", "S", "S", "Mo", "S", "S", "Mo", "S", "S", "Al", "Al", "Al", "Al", "Ni", "Ni", "Ni", "Ni", "Al", "Al", "Al", "Al", "Ni", "Ni", "Ni", "Ni", "Al", "Al", "Al", "Al", "Ni", "Ni", "Ni", "Ni", "Al", "Al", "Al", "Al", "Ni", "Ni", "Ni", "Ni", "Al", "Al", "Al", "Al", "Ni", "Ni", "Ni", "Ni", "Al", "Al", "Al", "Al", "Ni", "Ni", "Ni", "Ni"], "positions_A": [[-10.527, 2.41, 21.481], [-10.544, 4.232, 23.04], [-10.484, 4.211, 19.85], [-7.37, 2.38, 21.464], [-7.365, 4.221, 23.044], [-7.345, 4.233, 19.946], [-8.955, 5.142, 21.481], [-8.951, 6.974, 23.048], [-8.988, 6.962, 19.911], [-4.187, 2.371, 21.445], [-4.19, 4.214, 23.032], [-4.194, 4.248, 19.952], [-5.781, 5.166, 21.48], [-5.773, 6.988, 23.032], [-5.796, 6.963, 19.839], [-0.013, 0.01, 17.361], [-3.978, -0.024, 17.382], [0.001, 2.736, 17.37], [-3.969, 2.768, 17.358], [-2.054, 1.375, 17.519], [-5.934, 1.389, 17.575], [-1.936, 4.114, 17.393], [-5.971, -1.386, 17.32], [-5.948, 2.747, 15.387], [-1.983, 0.0, 15.387], [-5.948, 0.0, 15.387], [-1.983, 2.747, 15.387], [0.0, 1.374, 15.293], [-3.965, 1.374, 15.293], [0.0, 4.121, 15.293], [-3.965, -1.374, 15.293], [-3.965, 2.747, 13.264], [0.0, 0.0, 13.264], [-3.965, 0.0, 13.264], [0.0, 2.747, 13.264], [-5.948, -1.374, 13.299], [-1.983, 1.374, 13.299], [-5.948, 1.374, 13.299], [-1.983, 4.121, 13.299], [-1.983, 2.747, 11.228], [-5.948, 2.747, 11.228], [-1.983, 0.0, 11.228], [-5.948, 0.0, 11.228], [-3.965, -1.374, 11.204], [0.0, 1.374, 11.204], [-3.965, 1.374, 11.204], [0.0, 4.121, 11.204], [-7.931, 0.0, 9.14], [-3.965, 2.747, 9.14], [-7.931, 2.747, 9.14], [-3.965, 0.0, 9.14], [-1.983, 4.121, 9.189], [-5.948, -1.374, 9.189], [-1.983, 1.374, 9.189], [-5.948, 1.374, 9.189], [-5.948, 0.0, 7.0], [-1.983, 2.747, 7.0], [-5.948, 2.747, 7.0], [-1.983, 0.0, 7.0], [0.0, 4.121, 7.173], [-3.965, -1.374, 7.173], [0.0, 1.374, 7.173], [-3.965, 1.374, 7.173]]}, "structure_after_dft": {"cell_A": [[0.0, 5.495, 0.0], [-7.931, -2.747, 0.0], [0.0, 0.0, 30.048]], "symbols": ["Mo", "S", "S", "Mo", "S", "S", "Mo", "S", "S", "Mo", "S", "S", "Mo", "S", "S", "Al", "Al", "Al", "Al", "Ni", "Ni", "Ni", "Ni", "Al", "Al", "Al", "Al", "Ni", "Ni", "Ni", "Ni", "Al", "Al", "Al", "Al", "Ni", "Ni", "Ni", "Ni", "Al", "Al", "Al", "Al", "Ni", "Ni", "Ni", "Ni", "Al", "Al", "Al", "Al", "Ni", "Ni", "Ni", "Ni", "Al", "Al", "Al", "Al", "Ni", "Ni", "Ni", "Ni"], "positions_A": [[-10.623, 2.512, 21.404], [-10.638, 4.348, 22.946], [-10.552, 4.31, 19.773], [-7.472, 2.492, 21.357], [-7.456, 4.318, 22.94], [-7.445, 4.367, 19.824], [-9.049, 5.257, 21.402], [-9.036, 7.091, 22.948], [-9.126, 7.06, 19.775], [-4.271, 2.49, 21.351], [-4.287, 4.317, 22.937], [-4.291, 4.376, 19.828], [-5.874, 5.263, 21.398], [-5.87, 7.104, 22.918], [-5.88, 7.058, 19.765], [0.002, 0.027, 17.366], [-3.972, -0.037, 17.414], [0.022, 2.716, 17.409], [-3.955, 2.78, 17.365], [-2.073, 1.385, 17.543], [-5.93, 1.402, 17.554], [-1.878, 4.126, 17.51], [-5.948, -1.39, 17.301], [-5.948, 2.747, 15.404], [-1.983, 0.0, 15.404], [-5.948, 0.0, 15.404], [-1.983, 2.747, 15.404], [0.0, 1.374, 15.338], [-3.965, 1.374, 15.338], [0.0, 4.121, 15.338], [-3.965, -1.374, 15.338], [-3.965, 2.747, 13.304], [0.0, 0.0, 13.304], [-3.965, 0.0, 13.304], [0.0, 2.747, 13.304], [-5.948, -1.374, 13.33], [-1.983, 1.374, 13.33], [-5.948, 1.374, 13.33], [-1.983, 4.121, 13.33], [-1.983, 2.747, 11.262], [-5.948, 2.747, 11.262], [-1.983, 0.0, 11.262], [-5.948, 0.0, 11.262], [-3.965, -1.374, 11.249], [0.0, 1.374, 11.249], [-3.965, 1.374, 11.249], [0.0, 4.121, 11.249], [-7.931, 0.0, 9.201], [-3.965, 2.747, 9.201], [-7.931, 2.747, 9.201], [-3.965, 0.0, 9.201], [-1.983, 4.121, 9.201], [-5.948, -1.374, 9.201], [-1.983, 1.374, 9.201], [-5.948, 1.374, 9.201], [-5.948, 0.0, 7.008], [-1.983, 2.747, 7.008], [-5.948, 2.747, 7.008], [-1.983, 0.0, 7.008], [0.0, 4.121, 7.252], [-3.965, -1.374, 7.252], [0.0, 1.374, 7.252], [-3.965, 1.374, 7.252]]}}], "notes_on_the_results": {"notes": ["some of the sheet's atoms lie about a bond's length from the contact's, so mixed states may lie in its gap"]}, "run_times": ["starting structure from the learned potential PET-MAD, 2 runs (55 to 63 atoms): 29 to 51 s each on 16 vCPUs (AMD EPYC, Intel Xeon).", "r²SCAN+rVV10 relaxation in our DFT code, 2 runs (55 to 63 atoms): 268 to 868 s each on 16 vCPUs (AMD EPYC, Intel Xeon).", "r²SCAN+rVV10 single point in our DFT code, 2 runs (55 to 63 atoms): 173 to 209 s each on 16 vCPUs (AMD EPYC, Intel Xeon).", "r²SCAN+rVV10 single points on the whole and its two parts in our DFT code, 2 runs (55 to 63 atoms): 182 to 215 s each on 16 vCPUs (AMD EPYC, Intel Xeon)."]}